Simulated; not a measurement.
{"formula": "InN", "crystal": "InN", "space_group": "P6_3mc", "property": "how much a point defect lowers the lattice thermal conductivity", "of": {"defect": "H on N's site", "site": "2b (0.3333, 0.6667, 0.3772)", "charge": 2, "unpaired_electrons": 0, "guest's_distance_from_that_site_in_r²SCAN_Å": 0.19, "masses_amu": {"H": 1.0, "N": 14.0}, "1e20_per_cm3_as_percent_of_the_atoms": 0.16}, "series": ["Defects on N's site in InN, at a charge of +2, as scatterers of heat", "H on N's site in InN, at each charge, as a scatterer of heat", "H on N's site in different crystals, at a charge of +2, as a scatterer of heat"], "method": {"programs": "VASP 6.6.1 for the forces, phono3py 4.13 for three-phonon scattering and the Boltzmann equation, FourPhonon 1.3 for four-phonon scattering, and our own scripts for the sum over the three lowest branches, isotope scattering (by Tamura's formula), relaxations, force constants and T-matrix", "steps": ["The defect's spin and starting structure were taken from a separate search of ours in VASP, among several structures. By that search's energies in r²SCAN, set against HSE06's band edges, this is its stable charge for Fermi levels from 0 to 0.66 eV above the valence-band top, in a gap of 0.68 eV.", "It was relaxed in r²SCAN in supercells of 72 and 192 sites, and from r²SCAN's structure in HSE06 and in PBEsol in 72, each at that method's own lattice constants, in a uniform background charge. Since one k-point can distort a defect in the small supercell, r²SCAN relaxed it there with 3 symmetric ones, and the force that one alone then leaves was taken out of the other two methods' relaxations. Its distances and stretching constants are given for the large supercell in r²SCAN, and for the small one in the other two.", "In each of those, force constants were calculated for the guest and its first neighbours, and for any far-moved or spin-bearing atoms and their neighbours, by moves of ±0.02 Å, with symmetry used for equivalent atoms. In r²SCAN's small supercell that was done for the nearest 18 atoms, out to about the second neighbours, and every method takes the outer ones' part from there. HSE06 and PBEsol take the change from the small supercell to the large one from r²SCAN. Further out, to about 10 Å, the change in the force constants comes from the defect's strain and the pure crystal's third-order constants.", "Each phonon's rate of scattering is the T-matrix's, which holds to all orders for one defect in an endless crystal (after Mingo and others, 2010). It's averaged over the defect's orientations, multiplied by the concentration, and added to the phonon's other rates. A rate that is given for a frequency is a weighted mean over the phonons within about 12% of it, each scaled to it as the fourth power (or within about 20% and as the square, for the pure crystal's). So near a sharp resonance it can be far from the rate at that very frequency. Mass and bonds interfere, so their separate parts don't add up to the whole. A resonance here is a frequency at which one scattering channel's phase shift rises through an odd multiple of π/2, where that channel scatters as strongly as it can. It may be sharp or very broad, and is counted only if the shift goes on by at least 0.1π before it falls back. The shifts are found with the crystal's spectrum smoothed over about 0.2% of its highest frequency, so a resonance that needs a sharper feature of that spectrum, such as a flat band's edge, isn't counted. In 200 tests on coarser grids of frequencies and wavevectors, 96% gave the same result within 3%. In the others the lowest resonance moved by up to 60%, or was found on only one grid.", "The pure crystal was relaxed in each method, at 0 K and with no thermal expansion. HSE06's was relaxed in r²SCAN with the hybrid's change in the forces and stress added, as found in a supercell of 72 atoms.", "Its harmonic force constants come from moving each atom by ±0.02 Å, in r²SCAN in a supercell of 192 atoms. HSE06's and PBEsol's are those, plus the method's own difference from r²SCAN in 72 atoms. Each supercell has one k-point, away from Γ, and a cutoff of 420 eV. The dipoles' long-range part has VASP's Born charges in PBEsol, and the electronic permittivity in HSE06 from our DFT code. It's multiplied by 1.08 in HSE06 and 0.89 in PBEsol, as fitted to their distant force constants.", "Its third- and fourth-order constants were fitted to the forces in small, randomly shaken supercells, in r²SCAN and in PBEsol. HSE06 has no fit of its own. It takes r²SCAN's, with the third order multiplied by 1.02, the ratio of the two methods' cubic forces in one shaken supercell.", "The conductivity is the lattice's alone, with three-phonon, four-phonon and natural isotope scattering, and is a mean over directions unless one is named. Relaxation times were summed over a mesh of 10,625 wavevectors, except in the three lowest branches, which our own script summed over 6,000 distinct ones that crowd towards Γ. There the three- and four-phonon rates are interpolated, with the three-phonon ones near Γ calculated on meshes two and four times as fine. For longer waves than were calculated, both are taken to fall as the square of the frequency. What the full solution of the Boltzmann equation adds to the relaxation times' result was taken from a mesh of 2,025 wavevectors, and the tunnelling between branches was added."], "known_error": "This method missed our pass mark against measurements at 300 K. For 11 impurities that give few free carriers, r²SCAN's added thermal resistivity is typically off by a factor of 1.6, either way, where the mark was 1.5. The worst three are off by 2.5 to 3, and the conductivity itself typically by 22%. Of 21 pairs of their samples that differ clearly, 15 are in the right order. A twelfth impurity gave no result. It's much worse for dopants that give free carriers. For five in Si, 3C-SiC and GaN, the measured added resistivity is typically four times r²SCAN's, and can be far more, probably because the carriers' own scattering is left out. So these values aren't those of a crystal with that many free carriers. The change in the force constants is cut off beyond the nearest atoms, in every method alike. Against r²SCAN's own forces for a frozen sound wave, on ten dopants, that put the bonds' part of the scattering off by about 10% in the middle of the acoustic band, and by a typical factor of 1.5 (2.7 at worst) at the lowest frequencies tested, either way. Against published calculations of 12 defects, r²SCAN's added resistivity is within 40% for nine. For three shallow dopants it's about two to four times smaller than theirs, which we haven't explained."}, "results": {"r²SCAN": {"mean_conductivity_at_300_K_without_free_carriers_W_per_m_K": {"pure": 114, "1e17 per cm³": 113, "1e18 per cm³": 108, "1e19 per cm³": 82.5, "1e20 per cm³": 36.1, "1e21 per cm³": 11.5}, "defects_per_cm3_that_lower_it_by": {"a tenth": 2.2e+18, "half": 3.5e+19}, "with_1e20_defects_per_cm3": {"fall_at_300_K_percent": 68, "added_thermal_resistivity_at_300_K_m_K_per_kW": 19, "conductivity_at_300_K_with_part_of_the_scattering_W_per_m_K": {"the change of mass alone": 112, "the change of the bonds alone": 35.0}, "other_conductivities_W_per_m_K": {"across c, at 300 K": {"pure": 111, "with_defects": 35.7}, "along c, at 300 K": {"pure": 120, "with_defects": 36.9}, "at 200 K": {"pure": 196, "with_defects": 46.3}, "at 400 K": {"pure": 78.2, "with_defects": 30.0}, "at 600 K": {"pure": 46.4, "with_defects": 22.6}, "with boundaries that limit free paths to 20 nm, at 300 K": {"pure": 12.7, "with_defects": 9.06}, "with boundaries that limit free paths to 100 nm, at 300 K": {"pure": 35.3, "with_defects": 17.1}, "with boundaries that limit free paths to 1000 nm, at 300 K": {"pure": 80.0, "with_defects": 25.4}}, "below_which_half_of_the_heat_is_carried_by_relaxation_times_at_300_K": {"frequency_THz": {"pure": 2.7}, "free_path_nm": {"pure": 260}}, "mean_scattering_rates_of_phonons_at_300_K_per_ns": {"0.5 THz": {"by_the_defects": 0.06, "by_their_mass_alone": 0.00025, "by_their_bonds_alone": 0.061, "in_the_pure_crystal": 1.4}, "1 THz": {"by_the_defects": 3.0, "by_their_mass_alone": 0.0039, "by_their_bonds_alone": 3.3, "in_the_pure_crystal": 3.0}, "1.5 THz": {"by_the_defects": 270, "by_their_mass_alone": 0.019, "by_their_bonds_alone": 230, "in_the_pure_crystal": 5.3}, "2 THz": {"by_the_defects": 43, "by_their_mass_alone": 0.059, "by_their_bonds_alone": 30, "in_the_pure_crystal": 11}, "3 THz": {"by_the_defects": 62, "by_their_mass_alone": 0.4, "by_their_bonds_alone": 59, "in_the_pure_crystal": 38}, "4 THz": {"by_the_defects": 59, "by_their_mass_alone": 0.3, "by_their_bonds_alone": 74, "in_the_pure_crystal": 25}}}, "lowest_resonance": {"frequency_THz": 1.5}, "the_guest's_neighbours": [{"to": "3 In", "distance_Å": 2.27, "stretching_constant_eV_per_Å2": -0.8}, {"to": "1 In", "distance_Å": 2.71, "stretching_constant_eV_per_Å2": -0.8}], "N's_neighbours_in_the_pure_crystal": [{"to": "3 In", "distance_Å": 2.16, "stretching_constant_eV_per_Å2": 7.0}, {"to": "1 In", "distance_Å": 2.17, "stretching_constant_eV_per_Å2": 6.5}], "principal_stiffnesses_against_moving_that_atom_alone_eV_per_Å2": {"H": [1.1, 1.1, 1.3], "N in the pure crystal": [13.3, 14.0, 14.0]}}, "HSE06": {"mean_conductivity_at_300_K_without_free_carriers_W_per_m_K": {"pure": 128, "1e17 per cm³": 127, "1e18 per cm³": 121, "1e19 per cm³": 91.8, "1e20 per cm³": 40.0, "1e21 per cm³": 13.1}, "defects_per_cm3_that_lower_it_by": {"a tenth": 2.1e+18, "half": 3.3e+19}, "with_1e20_defects_per_cm3": {"fall_at_300_K_percent": 69, "added_thermal_resistivity_at_300_K_m_K_per_kW": 17, "conductivity_at_300_K_with_part_of_the_scattering_W_per_m_K": {"the change of mass alone": 126, "the change of the bonds alone": 38.5}, "other_conductivities_W_per_m_K": {"across c, at 300 K": {"pure": 126, "with_defects": 39.8}, "along c, at 300 K": {"pure": 132, "with_defects": 40.3}, "at 200 K": {"pure": 221, "with_defects": 51.7}, "at 400 K": {"pure": 87.6, "with_defects": 33.2}, "at 600 K": {"pure": 52.0, "with_defects": 25.0}, "with boundaries that limit free paths to 20 nm, at 300 K": {"pure": 13.3, "with_defects": 9.42}, "with boundaries that limit free paths to 100 nm, at 300 K": {"pure": 37.6, "with_defects": 17.9}, "with boundaries that limit free paths to 1000 nm, at 300 K": {"pure": 87.7, "with_defects": 26.9}}, "below_which_half_of_the_heat_is_carried_by_relaxation_times_at_300_K": {"frequency_THz": {"pure": 2.8}, "free_path_nm": {"pure": 280}}, "mean_scattering_rates_of_phonons_at_300_K_per_ns": {"0.5 THz": {"by_the_defects": 0.05, "by_their_mass_alone": 0.00022, "by_their_bonds_alone": 0.05, "in_the_pure_crystal": 1.1}, "1 THz": {"by_the_defects": 2.2, "by_their_mass_alone": 0.0034, "by_their_bonds_alone": 2.4, "in_the_pure_crystal": 2.6}, "1.5 THz": {"by_the_defects": 250, "by_their_mass_alone": 0.016, "by_their_bonds_alone": 280, "in_the_pure_crystal": 4.8}, "2 THz": {"by_the_defects": 52, "by_their_mass_alone": 0.05, "by_their_bonds_alone": 36, "in_the_pure_crystal": 9.6}, "3 THz": {"by_the_defects": 61, "by_their_mass_alone": 0.38, "by_their_bonds_alone": 58, "in_the_pure_crystal": 38}, "4 THz": {"by_the_defects": 61, "by_their_mass_alone": 0.3, "by_their_bonds_alone": 70, "in_the_pure_crystal": 25}}}, "lowest_resonance": {"frequency_THz": 1.5}, "the_guest's_neighbours": [{"to": "3 In", "distance_Å": 2.28, "stretching_constant_eV_per_Å2": -0.9}, {"to": "1 In", "distance_Å": 2.69, "stretching_constant_eV_per_Å2": -0.8}], "N's_neighbours_in_the_pure_crystal": [{"to": "4 In", "distance_Å": 2.16, "stretching_constant_eV_per_Å2": 6.9}], "principal_stiffnesses_against_moving_that_atom_alone_eV_per_Å2": {"H": [1.3, 1.3, 1.4], "N in the pure crystal": [13.9, 14.6, 14.6]}}, "PBEsol": {"mean_conductivity_at_300_K_without_free_carriers_W_per_m_K": {"pure": 109, "1e17 per cm³": 108, "1e18 per cm³": 103, "1e19 per cm³": 79.5, "1e20 per cm³": 36.3, "1e21 per cm³": 12.4}, "defects_per_cm3_that_lower_it_by": {"a tenth": 2.4e+18, "half": 3.7e+19}, "with_1e20_defects_per_cm3": {"fall_at_300_K_percent": 67, "added_thermal_resistivity_at_300_K_m_K_per_kW": 18, "conductivity_at_300_K_with_part_of_the_scattering_W_per_m_K": {"the change of mass alone": 107, "the change of the bonds alone": 35.1}, "other_conductivities_W_per_m_K": {"across c, at 300 K": {"pure": 106, "with_defects": 36.0}, "along c, at 300 K": {"pure": 115, "with_defects": 36.9}, "at 200 K": {"pure": 188, "with_defects": 47.7}, "at 400 K": {"pure": 74.4, "with_defects": 29.8}, "at 600 K": {"pure": 43.9, "with_defects": 22.1}, "with boundaries that limit free paths to 20 nm, at 300 K": {"pure": 12.3, "with_defects": 8.75}, "with boundaries that limit free paths to 100 nm, at 300 K": {"pure": 33.9, "with_defects": 16.5}, "with boundaries that limit free paths to 1000 nm, at 300 K": {"pure": 76.4, "with_defects": 25.0}}, "below_which_half_of_the_heat_is_carried_by_relaxation_times_at_300_K": {"frequency_THz": {"pure": 2.6}, "free_path_nm": {"pure": 280}}, "mean_scattering_rates_of_phonons_at_300_K_per_ns": {"0.5 THz": {"by_the_defects": 0.041, "by_their_mass_alone": 0.00027, "by_their_bonds_alone": 0.041, "in_the_pure_crystal": 1.4}, "1 THz": {"by_the_defects": 2.0, "by_their_mass_alone": 0.0041, "by_their_bonds_alone": 2.0, "in_the_pure_crystal": 3.1}, "1.5 THz": {"by_the_defects": 130, "by_their_mass_alone": 0.02, "by_their_bonds_alone": 140, "in_the_pure_crystal": 5.5}, "2 THz": {"by_the_defects": 55, "by_their_mass_alone": 0.065, "by_their_bonds_alone": 40, "in_the_pure_crystal": 11}, "3 THz": {"by_the_defects": 61, "by_their_mass_alone": 0.38, "by_their_bonds_alone": 59, "in_the_pure_crystal": 37}, "4 THz": {"by_the_defects": 55, "by_their_mass_alone": 0.28, "by_their_bonds_alone": 73, "in_the_pure_crystal": 23}}}, "lowest_resonance": {"frequency_THz": 1.4}, "the_guest's_neighbours": [{"to": "3 In", "distance_Å": 2.26, "stretching_constant_eV_per_Å2": -0.7}, {"to": "1 In", "distance_Å": 2.64, "stretching_constant_eV_per_Å2": -0.8}], "N's_neighbours_in_the_pure_crystal": [{"to": "4 In", "distance_Å": 2.16, "stretching_constant_eV_per_Å2": 6.8}], "principal_stiffnesses_against_moving_that_atom_alone_eV_per_Å2": {"H": [1.1, 1.1, 1.1], "N in the pure crystal": [12.9, 13.5, 13.5]}}}, "agreement": "At 300 K, 1e20 of these defects per cm³ lower the mean conductivity by 68% in r²SCAN, 69% in HSE06 and 67% in PBEsol. So the methods agree closely on the added resistivity, whose largest value is 1.10 times the smallest. Beside that of the N that it replaces, the guest's mean stiffness is 91% lower in r²SCAN, 91% lower in HSE06 and 91% lower in PBEsol. In every method the change of the bonds alone scatters more than that of mass. The lowest resonance is at 1.5 THz in r²SCAN, 1.5 THz in HSE06 and 1.4 THz in PBEsol.", "structure": {"host": {"cell_in_Å": {"r²SCAN": {"a": 3.552, "c": 5.729}, "HSE06": {"a": 3.541, "c": 5.712}, "PBEsol": {"a": 3.538, "c": 5.716}}, "sites_in_r²SCAN": [["In", "2b", 0.3333, 0.6667, -0.0022], ["N", "2b", 0.3333, 0.6667, 0.3772]], "starting_structure": "a measured one from the Crystallography Open Database"}, "the_guest's_place_in_r²SCAN_as_fractions_of_the_cell": [0.333, 0.666, 0.41], "nearby_atoms_in_r²SCAN_in_Å_from_the_guest_with_x_along_a_and_y_in_the_plane_of_a_and_b": [["H", 0.0, 0.0, 0.0], ["In", 1.91, -1.1, 0.56], ["In", 0.0, 2.2, 0.56], ["In", -1.91, -1.1, 0.56], ["In", 0.0, 0.0, -2.71], ["N", 1.77, -1.02, 2.68], ["N", 0.0, 2.04, 2.68], ["N", -1.77, -1.02, 2.68], ["In", 0.0, 0.0, 3.4], ["N", -1.78, 3.06, -0.2], ["N", 1.76, -3.07, -0.2], ["N", 3.54, 0.01, -0.2], ["N", 1.78, 3.06, -0.2], ["N", -3.54, 0.01, -0.2], ["N", -1.76, -3.07, -0.2], ["N", 1.8, -1.04, -3.05], ["N", 0.0, 2.08, -3.05], ["N", -1.79, -1.04, -3.05]]}, "notes": {"on all the methods": ["These values are for this defect alone, spread at random, with no clusters or precipitates. The higher concentrations may be far more than the crystal can dissolve.", "A charged defect comes with free carriers or with other defects that balance its charge, and their own scattering is left out, as is any heat that carriers conduct. For a shallow dopant, the free carriers can scatter more than the dopant does.", "The charge's pull on the ions is included only within the supercell. In 16 tests in r²SCAN, carrying it on to 11 Å by Coulomb's law typically raised the added resistivity by about 10% (from −4 to +21%), so it's probably a little low here, unless other charges screen that pull. The rates at the lowest frequencies typically rose by half, and at most nearly threefold, while some others fell. In 56 more tests it moved the lowest resonance by over 10% in about a tenth, and at most by a factor of two.", "Spin–orbit coupling is left out.", "In r²SCAN, the added resistivity at 1e20 per cm³ changes by 2.4% without the finest mesh of wavevectors, by relaxation times, and by 3.9% if the second neighbours' own force constants come from the strain alone.", "The pure crystal's band gap closes, or nearly so, at Γ in PBEsol. The supercells' k-points avoid Γ, and have a gap.", "The pure crystal's own force constants and scattering rates were calculated once beforehand, in 780 core-hours, which the runs below leave out.", "VASP prints its BRMIX warning once in a charged cell's first, rough run, since that starts from neutral atoms' density. That one is harmless."], "on r²SCAN": ["The guest is held so loosely that it would move by 0.22 Å (root mean square) along its softest direction at 300 K, against 0.07 Å in the pure crystal. Harmonic force constants describe that poorly, so these values are rough.", "Left free, it lost some of the symmetry of r²SCAN's structure in the small supercell, but gained under 1 meV by that. The single k-point lacks that symmetry too and is the likely cause, so it was relaxed again with the symmetry held, and that is the structure used."], "on HSE06": ["The guest is held so loosely that it would move by 0.20 Å (root mean square) along its softest direction at 300 K, against 0.07 Å in the pure crystal. Harmonic force constants describe that poorly, so these values are rough."], "on PBEsol": ["The guest is held so loosely that it would move by 0.19 Å (root mean square) along its softest direction at 300 K, against 0.08 Å in the pure crystal. Harmonic force constants describe that poorly, so these values are rough."]}, "run_times": ["r²SCAN relaxation in VASP, 4 runs (72 to 192 atoms): 917 to 3,118 s each on 32 vCPUs (AMD EPYC).", "r²SCAN relaxation in VASP (72 atoms): 393 s on 16 vCPUs (Intel Xeon).", "r²SCAN force constants in VASP, 3 runs (72 atoms): 678 to 3,375 s each on 16 vCPUs (AMD EPYC, Intel Xeon).", "the change in the force constants, and the supercell's stability, 4 runs: 2 s each on 4 vCPUs (AMD EPYC, Intel Xeon).", "r²SCAN force constants in VASP, 3 runs (192 atoms): 4,194 to 4,456 s each on 32 vCPUs (AMD EPYC, Intel Xeon).", "the change in the force constants, matched between the supercells, 3 runs: 1 to 2 s each on 4 vCPUs (AMD EPYC, Intel Xeon).", "the T-matrix, and the Boltzmann equation in phono3py, 3 runs: 156 to 213 s each on 16 vCPUs (AMD EPYC).", "the scattering's phase shifts, for any resonances, 3 runs: 60 to 92 s each on 16 vCPUs (AMD EPYC, Intel Xeon).", "HSE06 relaxation in VASP (72 atoms): 900 s on 32 vCPUs (AMD EPYC).", "HSE06 force constants in VASP, 3 runs (72 atoms): 1,763 to 2,484 s each on 32 vCPUs (AMD EPYC).", "PBEsol relaxation in VASP (72 atoms): 335 s on 16 vCPUs (Intel Xeon).", "PBEsol force constants in VASP (72 atoms): 934 s on 16 vCPUs (Intel Xeon)."]}